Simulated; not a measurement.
{"formula": "Ca3SiO", "space_group": "Imma", "property": "doping limits", "method": {"name": "r²SCAN supercells of the charged native defects, at one k-point, corrected for their size, and set against HSE06's band edges", "program": "VASP 6.6.1, with our DFT code for the band edges and the permittivity, and pydefect 0.10.1 for the correction", "known_error": "Where two crystals' limits differed by 0.75 eV or more, the one with the lower value had reached the higher measured carrier density in 26 of 26 p-type pairs, mostly against three oxides, and 36 of 47 n-type ones, and in wide gaps the limits can be too hopeful by 0.7 eV or more."}, "notes": ["A limit is the Fermi level at which the first of these native defects costs nothing, and says nothing of whether a dopant dissolves or is shallow.", "The remaining notes are on the crystal's structure and ground state.", "A measured crystal that otherwise matches it is reported with a distortion to a lower symmetry, which the calculated one lacks."], "caution": "The crystal's structure or ground state is in some doubt; see the notes after the results.", "values": {"host_band_gap_eV": 0.59, "p_type_limit_above_valence_band_eV": -0.77, "n_type_limit_below_conduction_band_eV": -0.41, "growth_for_these_limits": "the best for each doping"}, "structure": {"cell": {"a": 6.636, "b": 9.387, "c": 6.659}, "sites": [["Ca", "4e", 0, 0.25, 0.0361], ["Ca", "8g", 0.25, 0.5184, 0.25], ["Si", "4e", 0, 0.25, 0.501], ["O", "4a", 0, 0, 0]], "relaxed_in": "r²SCAN", "starting_structure": "a calculated one from the Materials Project"}, "ground_state": {"method": "r²SCAN", "program": "our DFT code", "energy_above_hull_meV_per_atom": 0, "magnetic_order": "none"}, "notes_on_the_results": {"notes": ["The limits are from vacancies of Ca, Si and O; interstitial Ca, Si and O; the antisites O on Si, O on Ca, Si on Ca, Ca on O, Ca on Si and Si on O. Net charges are in brackets, with any spin. With its electrons paired, each is taken at its usual charges, or, if it has none, at growing charges of both signs, up to one that is too great for it, and beyond 4 only as far as its ions' full charges lead. Unpaired electrons are tried where one of those states has a level for them. A listed state needn't be the defect's stable one anywhere in the gap, and at a high charge may include carriers that the host traps beside it. The supercell has 60 atoms, and its images lie 11.5 Å apart. There, at one mean-value k-point, away from Γ, VASP relaxed 116 defect structures with PBEsol, and then, with r²SCAN, each defect's best at each charge that it held. A relaxation stops, often at its first step in the second functional, once it is predicted to gain under 4 meV more in the first or 8 meV in the second, and that gain is counted. One that runs out of steps may have up to 50 meV left. The size correction (after Kumagai and Oba) uses a static permittivity of 28 to 32 by axis, from our DFT code's perturbation theory with r²SCAN. That functional gives this crystal a direct gap of only 0.30 eV, so the permittivity is a rough one, from a coarse k-mesh that avoids the points of high symmetry.", "Aligned by the mean electrostatic potential, HSE06's valence-band top lies 0.17 eV below r²SCAN's, and its conduction-band bottom 0.11 eV above r²SCAN's, whose gap is 0.30 eV with the supercell's settings. The chemical potentials are bounded by the crystal's competing phases, calculated in our DFT code with r²SCAN at 0 K, and by O₂ at 1000 K and 1 bar, with free energies from CODATA and the NIST-JANAF tables. Any lower form of its own formula is ignored.", "p-type limit: −0.77 eV, counted from the valence-band top into the gap, and so inside the band. Only with the Fermi level there would the Si vacancy (3+, spin 1/2) cost nothing. This is in the growth that favours p-type doping most, with chemical potentials, counted from the elements at 0 K, of −0.54 eV for Ca, −0.68 eV for Si and −5.89 eV for O, in equilibrium with solid CaO from the Materials Project and solid CaSi from the Materials Project.", "In that growth, with the Fermi level at the valence-band top, the formation energies, in the order in which the donors would pin it, are 2.30 eV for the Si vacancy (3+, spin 1/2), 1.69 eV for the Si vacancy (2+), 4.59 eV for interstitial Si (4+), 4.90 eV for Ca on Si (4+), 4.10 eV for interstitial Si (3+, spin 1/2), 1.37 eV for the O vacancy (+, spin 1/2), 3.06 eV for O on Si (2+), 4.75 eV for Ca on Si (3+, spin 1/2), 3.96 eV for interstitial Si (2+), 4.09 eV for Si on Ca (2+), 4.34 eV for interstitial Ca (2+), 4.76 eV for Ca on Si (2+, spin 1), 9.98 eV for Ca on O (4+), 5.37 eV for Ca on O (2+), 2.95 eV for O on Si (+, spin 1/2), 3.04 eV for interstitial Si (+, spin 1/2), 3.60 eV for Si on Ca (+, spin 1/2) and 4.98 eV for Ca on Si (+, spin 1/2). Where a defect costs more at a greater charge, by these energies it never takes that charge with the Fermi level in the gap. For Ca on O (3+) there is only a rough estimate from PBEsol, by which it would pin the Fermi level later. Around the Si vacancy (3+, spin 1/2), its 12 nearest Ca (at first 3.10 to 3.56 Å away) move about 0.15 Å outwards.", "n-type limit: −0.41 eV, counted from the conduction-band bottom into the gap, and so inside the band. Only with the Fermi level there would the Ca vacancy (2−) cost nothing. This is in the growth that favours n-type doping most, with chemical potentials, counted from the elements at 0 K, of 0.00 eV for Ca, −1.76 eV for Si and −6.44 eV for O, in equilibrium with elemental Ca and solid CaO from the Materials Project.", "In that growth, with the Fermi level at the conduction-band bottom, the formation energies, in the order in which the acceptors would pin it, are 0.83 eV for the Ca vacancy (2−), 4.50 eV for O on Ca (4−), 6.28 eV for Si on Ca (4−), 3.23 eV for O on Ca (2−), 3.46 eV for interstitial Si (2−), 5.85 eV for Si on Ca (3−, spin 1/2), 4.40 eV for Si on Ca (2−), 5.25 eV for Si on O (2−), 5.28 eV for Ca on Si (2−), 3.61 eV for interstitial Si (−, spin 1/2), 4.31 eV for Ca on Si (−, spin 1/2), 4.45 eV for Si on Ca (−, spin 1/2) and 5.52 eV for Si on O (−, spin 1/2). Where a defect costs more at a greater charge, by these energies it never takes that charge with the Fermi level in the gap. Around the Ca vacancy (2−), its 2 nearest O (at first 2.36 Å away) move about 0.05 Å outwards.", "The O vacancy (2+), the Si vacancy (4+), O on Ca (2+), O on Ca (+), Si on Ca (4+), Si on Ca (3+), Ca on Si (6+) and Ca on Si (5+) are left out, since each doesn't hold that charge here, and takes electrons from the valence band or from distant atoms. The Si vacancy (4−), the Si vacancy (2−), the Si vacancy (3−), the Si vacancy (−), interstitial O (2−), interstitial O (−), interstitial Si (4−), interstitial Si (3−), Si on Ca (6−), Si on Ca (5−), Ca on O (2−), Ca on O (−), Ca on Si (4−) and Ca on Si (3−) are left out, since each doesn't hold that charge here, and gives electrons to the conduction band or to distant atoms. Whether a defect holds a charge was tested only in PBEsol or r²SCAN, so a state that is left out might be held with the Fermi level between r²SCAN's band edge and HSE06's. Both limits lie beyond r²SCAN's own band edges, so such a state could pin the Fermi level sooner. A hole or an electron in a wide orbital that is made of a band's own states is taken to move with that band's edge from r²SCAN to HSE06. The formation energies above include that change, which is 0.17 eV for the Si vacancy (3+, spin 1/2), 0.70 eV for interstitial Si (2+), 0.35 eV for interstitial Si (4+), 0.35 eV for interstitial Si (3+, spin 1/2), 0.35 eV for Si on Ca (2+), 0.17 eV for Si on Ca (+, spin 1/2), 0.45 eV for Ca on Si (2−) and 0.23 eV for Ca on Si (−, spin 1/2). Far inside a band, a charge state that wasn't calculated can form first. So may one that the defect doesn't hold at the band's edge. Such a limit can therefore be too hopeful, by up to about 1 eV.", "The remaining notes are on the crystal's structure and ground state.", "In r²SCAN, a gap as narrow as this crystal's is often half the real one, or less."]}, "run_times": {"this_property": ["Our DFT code, r²SCAN single point (10 atoms, 48 k-points): 4 s on 4 vCPUs (AMD EPYC).", "Our DFT code, HSE06 single point (10 atoms, 4×4×4 k-mesh): 19 s on 16 vCPUs (AMD EPYC).", "Our DFT code, r²SCAN single point with band energies (10 atoms, 108 k-points, bands at 4 k-points): 10 s on 4 vCPUs (AMD EPYC).", "Our DFT code, r²SCAN DFPT permittivity and Born charges with their ground state (10 atoms, 48 k-points): 64 s on 16 vCPUs (AMD EPYC).", "Our DFT code, r²SCAN DFPT Γ-point phonons with their ground state (10 atoms, 48 k-points): 5.3 min on 16 vCPUs (AMD EPYC).", "pydefect, finite-size charge corrections, 149 runs: 1 to 6 s each on 4 vCPUs (AMD EPYC), summing to 5.0 min.", "Its runs, timed or not, include those on the perfect crystal, and any on an element, but not those behind its hull of competing phases."]}}